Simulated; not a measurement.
{"formula": "SrTa2O6", "space_group": "C2/m", "property": "elastic stiffness", "method": {"name": "r²SCAN, from the stresses under strains of about 1% with the atoms relaxed, at 0 K", "program": "dft", "known_error": "In our tests of r²SCAN on semiconductors and insulators without moments, the bulk modulus was typically 6% from the measured one (167 crystals), and the shear modulus 4%, mostly too high (57)."}, "notes": ["The constants are the independent ones, in Voigt's notation, with x along a and y in the plane of a and b.", "The first three moduli are a polycrystal's, as Hill's means of Reuss's and Voigt's bounds, and they give the sound speeds and the Debye temperature. The hydrostatic bulk modulus is a single crystal's, in the limit of zero pressure. The minimum conductivity is Cahill's estimate of what vibrations alone would carry in the same solid fully disordered, at high temperature, and isn't the crystal's.", "An elastically stable crystal can still have unstable vibrations.", "The values leave out spin–orbit coupling.", "The remaining notes are on the crystal's structure and ground state.", "In a wide-gap oxide of Ti, V, Nb, Ta, Mo or W, the gap in r²SCAN is typically 0 to 15% below the measured edge of absorption, by our tests."], "values": {"bulk_modulus_GPa": 102, "shear_modulus_GPa": 52.0, "young_modulus_GPa": 133, "poisson_ratio": 0.28, "elastically_stable": true, "elastic_constants_GPa": {"C11": 153, "C12": 80.4, "C13": 73.1, "C22": 265, "C23": 50.5, "C33": 136, "C44": 52.1, "C55": 64.5, "C66": 48.7, "C15": 29.2, "C25": 14.8, "C35": 2.2, "C46": 15.1}, "density_g_per_cm3": 6.85, "hydrostatic_bulk_modulus_GPa": 97.1, "bulk_modulus_bounds_GPa": [97.1, 107], "shear_modulus_bounds_GPa": [47.5, 56.4], "universal_anisotropy_index": 1.0, "bulk_over_shear_modulus": 1.96, "young_moduli_along_x_y_z_GPa": [92.6, 222, 98.0], "linear_compressibilities_along_x_y_z_per_TPa": [3.75, 1.87, 4.69], "longitudinal_sound_speed_km_per_s": 5.0, "transverse_sound_speed_km_per_s": 2.75, "mean_sound_speed_km_per_s": 3.07, "debye_temperature_K": 373, "minimum_lattice_thermal_conductivity_W_per_m_K": 0.97}, "structure": {"cell": {"a": 9.982, "b": 3.864, "c": 7.558, "beta": 114.86}, "sites": [["Sr", "2a", 0, 0, 0], ["Ta", "4i", 0.1762, 0, 0.6171], ["O", "4i", 0.0129, 0, 0.6752], ["O", "4i", 0.3005, 0, 0.4363], ["O", "4i", 0.3258, 0, 0.8604]], "relaxed_in": "r²SCAN", "starting_structure": "a calculated one from the Alexandria database"}, "ground_state": {"method": "r²SCAN", "program": "dft", "energy_above_hull_meV_per_atom": 54, "magnetic_order": "none"}, "notes_on_the_results": {"notes": ["The remaining notes are on the crystal's structure and ground state.", "The crystal lies 54 meV per atom above another structure of this formula, a measured one (COD 1534928) in space group Pnma."]}, "run_times": {"this_property": ["r²SCAN relaxation in a fixed cell for the elastic constants, 9 runs (9 atoms, 144 k-points): from 7 s (1 step) to 22 s (5 steps) on 16 vCPUs (AMD EPYC), summing to 2.0 min."]}}